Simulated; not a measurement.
{"formula": "Ti4InSnN2", "space_group": "P-6m2", "property": "orbital make-up of the electronic states", "method": {"name": "r²SCAN, with Löwdin's projections of the states", "program": "our DFT code", "known_error": "In our tests on 61 crystals, our DFT code and VASP agreed within 0.05 eV on a centre and 1 point on a share nine times in ten, but another choice of orbitals often changes a share by 10 to 60% of itself, and typically moves a centre by 0.1 eV, or by 0.3 for an early metal's d and 0.7 for a metal's p."}, "notes": ["Our DFT code projects the states on free atoms' orbitals, made orthogonal by Löwdin's method, and our own script averages over energy, so counts and shares are approximate.", "A shell's centre is the mean energy of the middle 80% of its filled states, over all its element's atoms, and its marks are the means around their 10% and 90% points. Its count includes its share of the bonds, so a formally empty shell has one too.", "What a shell has below the lowest energy that is counted, as in the 2s bands of N, O and F, is left out, so its count can be short.", "Energies are from the Fermi level, and states are counted down to −12 eV, or −17 for In 5s and Sn 5s. A shell may have gaps between its marks, so its centre is a mean and needn't be a level. Weight in a distant band can pull a mark far out, and the centre too.", "Densities of states are of both spins, and are converged to about 5%, except beside narrow peaks and in dips. Those at the Fermi level are averaged over about 0.1 eV, so beside a steep edge they take in its tail.", "The rest of the states lies in shells that aren't named, such as most elements' outer s, or in no orbital, as between the atoms. Most metals' empty p shells aren't projected on, so their neighbours' counts and shares take in part of that weight.", "These states are calculated without spin–orbit coupling, which would split In 5p and Sn 5p."], "values": {"filled_shells": {"Ti 3d": {"electrons_per_atom": 2.8, "centre_eV": -2.61, "lower_mark_eV": -6.1, "upper_mark_eV": -0.3}, "In 5s": {"electrons_per_atom": 1.1, "centre_eV": -5.97, "lower_mark_eV": -9.2, "upper_mark_eV": -2.4}, "In 5p": {"electrons_per_atom": 2.3, "centre_eV": -3.29, "lower_mark_eV": -7.5, "upper_mark_eV": -1.3}, "Sn 5s": {"electrons_per_atom": 1.4, "centre_eV": -8.15, "lower_mark_eV": -11.5, "upper_mark_eV": -3.6}, "Sn 5p": {"electrons_per_atom": 2.8, "centre_eV": -4.1, "lower_mark_eV": -8.9, "upper_mark_eV": -1.7}, "N 2p": {"electrons_per_atom": 4.1, "centre_eV": -5.68, "lower_mark_eV": -6.7, "upper_mark_eV": -4.8}}, "states_at_the_fermi_level_per_eV_per_atom": 0.58, "mean_states_per_eV_per_atom_in_ranges_from_the_fermi_level": {"−1.5 to 0 eV": 0.4, "−0.3 to 0 eV": 0.51, "0 to 0.3 eV": 0.69, "0 to 1.5 eV": 0.78}, "shares_at_the_fermi_level_percent": {"Ti 3d": 86, "Sn 5p": 4, "In 5p": 3, "N 2p": 2, "Sn 5s": 1, "the rest": 4}, "states_at_the_fermi_level_per_eV_per_atom_of_its_element": {"Ti 3d": 1.0, "In 5s": 0.014, "In 5p": 0.15, "Sn 5s": 0.023, "Sn 5p": 0.17, "N 2p": 0.051}}, "structure": {"cell": {"a": 3.085, "c": 13.88}, "sites": [["Ti", "2g", 0, 0, 0.3335], ["Ti", "2h", "1/3", "2/3", 0.1722], ["In", "1a", 0, 0, 0], ["Sn", "1d", "1/3", "2/3", 0.5], ["N", "2i", "2/3", "1/3", 0.251]], "relaxed_in": "r²SCAN", "starting_structure": "a calculated one from the Open Quantum Materials Database"}, "ground_state": {"method": "r²SCAN", "program": "our DFT code", "energy_above_hull_meV_per_atom": 9, "magnetic_order": "none"}, "notes_on_the_results": {"notes": ["Within 1.5 eV of the Fermi level the density of states, per eV and atom and averaged over about 0.1 eV, is highest (1.02) at +1.05 eV. Within 1.5 eV of the Fermi level it is lowest (0.26) at −0.80 eV."]}, "run_times": {"this_property": ["Our DFT code, r²SCAN single point with density of states (8 atoms, 507 k-points, 2,880-point k-mesh for the density of states): 57 s on 4 vCPUs (AMD EPYC)."]}}